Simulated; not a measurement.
{"series": "Conductors on both sides of about 12 S atoms per nm²", "what_changes": "the conductor", "about": "These values are gathered from the members' own records, and the series may have further members that aren't given here. A pair of members is compared in the methods that have both. The methods disagree on it if two put it in opposite orders, each by more than any stated margin, and it's otherwise too close to tell if one is within that margin. Signs are counted likewise. A percentage is null where the mean size is within the margin. Agreement between methods doesn't show that they're right.", "quantities": [{"quantity": "the specific resistance at 300 K, in fΩ m²", "methods_and_checks": ["Landauer transmission at zero bias between perfect leads, by plane-wave DFT, with every method on one structure. The value is 1/G − (1/G₁ + 1/G₂)/2, where G₁ and G₂ are the ballistic conductances of the two leads alone. A join with foreign atoms is in the lowest form that was found with the conductors' faces free to rearrange, and not as a process would leave it. Leads of one conductor are aligned or twinned, so their clean join has no ordinary grain boundary and little or no resistance, whereas two conductors' has its own. Its values can differ twofold between nearly tied forms, or between repeats. This method missed its lab check. On sharp joins of 27 pairs of elemental metals, the main method differed from the resistances measured in cold, mostly sputtered multilayers by a factor of 1.8 on average, with 16 too high, and several off by over threefold. A magnet counted by a quarter of the sum of its two spins' resistances. Without the 4 pairs that mix most in those samples the mean factor was 1.6. Where two pairs' measurements differ by over 75%, it ordered them rightly 83% of the time. Through a layer of h-BN it was many orders of magnitude under the one measurement, whose transferred sheet may not have been in clean contact. We found no usable measurement for a conducting liner, a residue or a compound's join."], "members": [{"member": "Cu(111)", "note": "It has 12.0 per nm². From the bottom up, the repeat's layers of atoms around the S are 12 Cu / 12 Cu / 4 S + 3 Cu / 4 S + 3 Cu / 12 Cu / 12 Cu, with 2.1, 2.0, 2.2, 2.0 and 2.1 Å between their mean heights. One plane there is crossed by no bond of under 2.91 Å between the leads' atoms. Other forms, in r²SCAN: 4.41 (0.01 J/m² higher) and 4.67 (0.04 J/m² higher).", "r²SCAN": 4.55, "PBEsol": 3.68, "LAK": 5.47}, {"member": "Ir(111)", "note": "It has 12.1 per nm². From the bottom up, the repeat's layers of atoms around the S are 9 Ir / 9 Ir / 7 S (over 0.7 Å) / 9 Ir / 9 Ir, with 2.3, 2.0, 1.9 and 2.3 Å between their mean heights. One plane there is crossed by no bond of under 3.13 Å between the leads' atoms. Other forms, in r²SCAN: 1.16 (0.03 J/m² higher) and 1.12 (0.05 J/m² higher).", "r²SCAN": 0.873, "PBEsol": 0.832, "LAK": 0.913, "PBEsol+SOC": 0.878}, {"member": "Mo(110)", "note": "It has 12.5 per nm². From the bottom up, the repeat's layers of atoms around the S are 8 Mo / 8 Mo / 4 S / 2 S / 7 Mo + 1 S / 8 Mo / 8 Mo, with 2.2, 1.8, 0.7, 1.7, 2.1 and 2.2 Å between their mean heights. One plane there is crossed by no bond of under 3.14 Å between the leads' atoms. Other forms, in r²SCAN: 1.86 (0.05 J/m² higher) and 1.98 (0.09 J/m² higher).", "r²SCAN": 2.14, "PBEsol": 1.91, "LAK": 2.41}, {"member": "Rh(111)", "note": "It has 12.4 per nm². From the bottom up, the repeat's layers of atoms around the S are 9 Rh / 5 Rh + 4 S / 6 Rh + 3 S (over 0.8 Å) / 9 Rh / 9 Rh, with 2.3, 2.3, 2.2 and 2.2 Å between their mean heights. The plane there that the fewest bonds between the leads' atoms cross has 24% as many as in the lower crystal, counting a bond as fading from 2.77 to 3.09 Å. Other forms, in r²SCAN: 1.37 (0.04 J/m² higher) and 1.03 (0.05 J/m² higher).", "r²SCAN": 1.03, "PBEsol": 0.998, "LAK": 1.04}, {"member": "Ru(0001)", "note": "It has 12.3 per nm². From the bottom up, the repeat's layers of atoms around the S are 9 Ru / 9 Ru / 7 S (over 0.7 Å) / 9 Ru / 9 Ru, with 2.1, 2.0, 2.0 and 2.1 Å between their mean heights. One plane there is crossed by no bond of under 3.04 Å between the leads' atoms. Other forms, in r²SCAN: 1.19 (0.15 J/m² higher) and 1.19 (0.15 J/m² higher).", "r²SCAN": 0.864, "PBEsol": 0.837, "LAK": 0.897}, {"member": "W(110)", "note": "It has 12.3 per nm². From the bottom up, the repeat's layers of atoms around the S are 8 W / 8 W / 3 S / 4 S / 8 W / 8 W, with 2.2, 1.7, 2.7, 1.7 and 2.2 Å between their mean heights. One plane there is crossed by no bond of under 3.16 Å between the leads' atoms. Other forms, in r²SCAN: 92.1 (0.04 J/m² higher) and 32.7 (0.06 J/m² higher).", "r²SCAN": 37.7, "PBEsol": 30.4, "LAK": 39.7, "PBEsol+SOC": 32.9}], "agreement": {"margin": 0.02, "all methods": {"on_each_member's_sign": {"agree": 6, "disagree": 0}, "on_each_pair's_order": {"agree": 14, "disagree": 0, "too_close_to_tell": 1}}, "PBEsol against r²SCAN": {"on_each_member's_sign": {"agree": 6, "disagree": 0}, "on_each_pair's_order": {"agree": 14, "disagree": 0, "too_close_to_tell": 1}, "mean_difference": -1.42, "mean_absolute_difference_as_percent_of_the_mean_size": 18.0, "mean_absolute_difference_in_changes_between_members_as_percent_of_their_mean_size": 19.9}, "LAK against r²SCAN": {"on_each_member's_sign": {"agree": 6, "disagree": 0}, "on_each_pair's_order": {"agree": 14, "disagree": 0, "too_close_to_tell": 1}, "mean_difference": 0.545, "mean_absolute_difference_as_percent_of_the_mean_size": 6.9, "mean_absolute_difference_in_changes_between_members_as_percent_of_their_mean_size": 6.5}, "PBEsol+SOC against r²SCAN": {"on_each_member's_sign": {"agree": 2, "disagree": 0}, "on_each_pair's_order": {"agree": 1, "disagree": 0}, "mean_difference": -2.4, "mean_absolute_difference_as_percent_of_the_mean_size": 12.5, "mean_absolute_difference_in_changes_between_members_as_percent_of_their_mean_size": 13.0}}}, {"quantity": "the least work of separation that was found, with the foreign atoms free to take either face, in J/m²", "methods_and_checks": ["Plane-wave DFT, at 0 K, with the other methods as single points. A join with foreign atoms is in the lowest form that was found with the conductors' faces free to rearrange, and not as a process would leave it. Leads of one conductor are aligned or twinned, so their clean join has no ordinary grain boundary and little or no resistance, whereas two conductors' has its own. Its values can differ twofold between nearly tied forms, or between repeats. The work of separation is the least that was found for a cut at the join, with the foreign atoms free to take any place on either face, so a fast crack may need more. The leads' atoms only relax after each such move, though that can rebuild a face. None comes from or goes to the bulk on parting, so the faces keep any vacancies of the join. Works of adhesion missed our lab check, on 12 similar pairs, nearly all with Cu. Clean cells at 0 K differed from the measurements, most of which were made hot, by 99% of their size on average (10 too high)."], "members": [{"member": "Cu(111)", "note": "It has 12.0 per nm². From the bottom up, the repeat's layers of atoms around the S are 12 Cu / 12 Cu / 4 S + 3 Cu / 4 S + 3 Cu / 12 Cu / 12 Cu, with 2.1, 2.0, 2.2, 2.0 and 2.1 Å between their mean heights. One plane there is crossed by no bond of under 2.91 Å between the leads' atoms. On parting, 2 Cu of the leads moved by over 1 Å (up to 2.3), and the work includes whatever that rebuilding gains.", "r²SCAN": 0.66, "PBEsol": 0.71, "RPBE": 0.22}, {"member": "Ir(111)", "note": "It has 12.1 per nm². From the bottom up, the repeat's layers of atoms around the S are 9 Ir / 9 Ir / 7 S (over 0.7 Å) / 9 Ir / 9 Ir, with 2.3, 2.0, 1.9 and 2.3 Å between their mean heights. One plane there is crossed by no bond of under 3.13 Å between the leads' atoms. A small or negative work, as in r²SCAN and RPBE, is unsure, since these methods have no long-range dispersion and only r²SCAN relaxed the gap. A negative one can mean that the rearranged halves lie lower, or that the faces repel at that gap in that method.", "r²SCAN": -0.09, "PBEsol": 0.3, "RPBE": -0.66}, {"member": "Mo(110)", "note": "It has 12.5 per nm². From the bottom up, the repeat's layers of atoms around the S are 8 Mo / 8 Mo / 4 S / 2 S / 7 Mo + 1 S / 8 Mo / 8 Mo, with 2.2, 1.8, 0.7, 1.7, 2.1 and 2.2 Å between their mean heights. One plane there is crossed by no bond of under 3.14 Å between the leads' atoms. A small or negative work, as in RPBE, is unsure, since these methods have no long-range dispersion and only r²SCAN relaxed the gap.", "r²SCAN": 0.61, "PBEsol": 0.98, "RPBE": 0.11}, {"member": "Rh(111)", "note": "It has 12.4 per nm². From the bottom up, the repeat's layers of atoms around the S are 9 Rh / 5 Rh + 4 S / 6 Rh + 3 S (over 0.8 Å) / 9 Rh / 9 Rh, with 2.3, 2.3, 2.2 and 2.2 Å between their mean heights. The plane there that the fewest bonds between the leads' atoms cross has 24% as many as in the lower crystal, counting a bond as fading from 2.77 to 3.09 Å. On parting, 4 Rh of the leads moved by over 1 Å (up to 2.5), and the work includes whatever that rebuilding gains. A small or negative work, as in RPBE, is unsure, since these methods have no long-range dispersion and only r²SCAN relaxed the gap.", "r²SCAN": 0.81, "PBEsol": 1.01, "RPBE": 0.08}, {"member": "Ru(0001)", "note": "It has 12.3 per nm². From the bottom up, the repeat's layers of atoms around the S are 9 Ru / 9 Ru / 7 S (over 0.7 Å) / 9 Ru / 9 Ru, with 2.1, 2.0, 2.0 and 2.1 Å between their mean heights. One plane there is crossed by no bond of under 3.04 Å between the leads' atoms. A small or negative work, as in RPBE, is unsure, since these methods have no long-range dispersion and only r²SCAN relaxed the gap. A negative one can mean that the rearranged halves lie lower, or that the faces repel at that gap in that method.", "r²SCAN": 0.56, "PBEsol": 0.99, "RPBE": -0.02}, {"member": "W(110)", "note": "It has 12.3 per nm². From the bottom up, the repeat's layers of atoms around the S are 8 W / 8 W / 3 S / 4 S / 8 W / 8 W, with 2.2, 1.7, 2.7, 1.7 and 2.2 Å between their mean heights. One plane there is crossed by no bond of under 3.16 Å between the leads' atoms. A small or negative work, as in r²SCAN, PBEsol and RPBE, is unsure, since these methods have no long-range dispersion and only r²SCAN relaxed the gap. A negative one can mean that the rearranged halves lie lower, or that the faces repel at that gap in that method.", "r²SCAN": 0.08, "PBEsol": 0.06, "RPBE": -0.1}], "agreement": {"margin": 0.05, "all methods": {"on_each_member's_sign": {"agree": 3, "disagree": 2, "too_close_to_tell": 1}, "on_each_pair's_order": {"agree": 8, "disagree": 4, "too_close_to_tell": 3}}, "PBEsol against r²SCAN": {"on_each_member's_sign": {"agree": 5, "disagree": 1}, "on_each_pair's_order": {"agree": 9, "disagree": 2, "too_close_to_tell": 4}, "mean_difference": 0.237, "mean_absolute_difference_as_percent_of_the_mean_size": 52.0, "mean_absolute_difference_in_changes_between_members_as_percent_of_their_mean_size": 54.7}, "RPBE against r²SCAN": {"on_each_member's_sign": {"agree": 4, "disagree": 1, "too_close_to_tell": 1}, "on_each_pair's_order": {"agree": 11, "disagree": 1, "too_close_to_tell": 3}, "mean_difference": -0.5, "mean_absolute_difference_as_percent_of_the_mean_size": 106.8, "mean_absolute_difference_in_changes_between_members_as_percent_of_their_mean_size": 51.5}}}]}